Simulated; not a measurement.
{"formula": "CaY2Au4Zn", "space_group": "R-3m", "property": "relaxed structure and formation energy", "method": {"name": "r²SCAN", "program": "our DFT code", "known_error": "On alloys and other crystals with few anions or none in our tests, it missed measured formation enthalpies by 0.05 eV per atom and volumes by 1.5% on average. Its competing phases and elements may have used any of our builds. Put on one zero, their energies agreed within 0.13 meV per atom in nine of ten, but about one magnetic run in fifty ended in another state."}, "notes": ["A learned potential took the relaxation's first steps, and DFT finished it. No distortion of lower symmetry was looked for, except any that an order of spins or orbitals brings, so the crystal may be unstable against one.", "The values with spin–orbit coupling rest on a further run, with no atom moved. All the others leave it out. In our tests on six compounds, our DFT code and VASP differed by 0.01 eV per atom on average in the coupling's effect on the formation energy.", "The hull is built from a list of measured and predicted phases of these elements, in the same method. Most of those were relaxed by a learned potential and then loosely by DFT, which in a few left the potential's cell as it was.", "In our tests the cohesive energies of 22 transition metals missed by 0.4 eV per atom on average, and a compound carries its elements' errors in proportion.", "The states at the Fermi level are averaged over about 0.1 eV.", "A label such as Au1 counts that element's sites, in the structure's order.", "Our list of phases has no other structure of this formula, so none was compared."], "values": {"formation_energy_eV_per_atom": -0.751, "energy_above_hull_meV_per_atom": 88, "cohesive_energy_eV_per_atom": 3.94, "band_gap_eV": 0.0, "states_at_fermi_level_per_eV_per_atom": 0.48, "unenhanced_sommerfeld_coefficient_mJ_per_K2_per_mol_of_atoms": 1.14, "density_g_per_cm3": 10.44, "volume_Å3_per_atom": 21.29, "magnetic_order": "none", "formation_energy_with_spin_orbit_eV_per_atom": -0.766, "band_gap_with_spin_orbit_eV": 0.0, "states_at_fermi_level_with_spin_orbit_per_eV_per_atom": 0.53, "dimensions_of_bonding": 3, "is_polar": false, "nearest_neighbours_Å": {"Au–Zn": 2.86, "Y–Au": 2.91, "Ca–Au": 2.96}, "neighbours": {"Ca": "8 Au (2 at 2.96 and 6 at 3.08 Å) and 6 Y at 3.59 Å", "Y": "8 Au at 2.91 to 3.33 Å, 3 Zn at 3.40 Å and 3 Ca at 3.59 Å", "Au1": "4 Y (1 at 2.91 and 3 at 2.96 Å), 1 Ca at 2.96 Å, 3 Zn at 3.05 Å and 3 Au at 3.37 Å", "Au2": "1 Zn at 2.86 Å, 4 Y (3 at 3.03 and 1 at 3.33 Å), 3 Ca at 3.08 Å and 3 Au at 3.37 Å", "Zn": "8 Au (2 at 2.86 and 6 at 3.05 Å) and 6 Y at 3.40 Å"}, "lowest_mixture_of_other_formulas": [{"formula": "YAu2", "space_group": "I4/mmm", "share_of_atoms": 0.375, "formation_energy_eV_per_atom": -0.919, "structure_is_from": "the Materials Project"}, {"formula": "YAuZn", "space_group": "Pnma", "share_of_atoms": 0.375, "formation_energy_eV_per_atom": -0.749, "structure_is_by_analogy": true}, {"formula": "CaAu", "space_group": "P2_1/m", "share_of_atoms": 0.25, "formation_energy_eV_per_atom": -0.853, "structure_is_by_analogy": true}], "energy_above_that_mixture_meV_per_atom": 88}, "structure": {"cell": {"a": 4.946, "c": 24.123}, "sites": [["Ca", "3a", 0, 0, 0], ["Y", "6c", 0, 0, 0.2431], ["Au", "6c", 0, 0, 0.1226], ["Au", "6c", 0, 0, 0.3814], ["Zn", "3b", 0, 0, 0.5]], "relaxed_in": "r²SCAN", "before_relaxation": {"source": "a calculated one from the Alexandria database", "space_group": "R-3m", "cell": {"a": 4.973, "c": 24.439}, "sites": [["Ca", "3a", 0, 0, 0], ["Y", "6c", 0, 0, 0.2434], ["Au", "6c", 0, 0, 0.1232], ["Au", "6c", 0, 0, 0.3775], ["Zn", "3b", 0, 0, 0.5]]}}, "notes_on_the_results": {"notes": ["The formation energy is relative to fcc Ca, hcp Y (ferromagnetic in r²SCAN, unlike the real metal; the moments lower that metal by about 40 meV per Y atom), fcc Au and hcp Zn.", "No lower state came from starting with parallel or opposed spins."]}, "run_times": {"relaxation_and_ground_state": ["The learned potential PET-MAD, first guess at the structure, which DFT may not use (8 atoms): 11 s on 4 vCPUs (AMD EPYC).", "Our DFT code, r²SCAN single point, 10 runs: from 9 s (8 atoms, 64 k-points, spin-polarised) to 32 s (16 atoms, 98 k-points, spin-polarised, light settings) on 4 vCPUs (AMD EPYC), summing to 2.8 min.", "Our DFT code, r²SCAN single point, 2 runs (16 atoms, 128 k-points, spin-polarised, light settings): 16 to 21 s each on 16 vCPUs (AMD EPYC).", "Our DFT code, r²SCAN relaxation (8 atoms, 256 k-points, 7 steps): 12 s on 16 vCPUs (AMD EPYC).", "Our DFT code, r²SCAN single point with band energies (8 atoms, 256 k-points, bands at 150 k-points): 14 s on 16 vCPUs (AMD EPYC).", "Our DFT code, r²SCAN single point with density of states (8 atoms, 108 k-points, 864-point k-mesh for the density of states): 22 s on 4 vCPUs (AMD EPYC).", "Our DFT code, r²SCAN+SOC single point with density of states (8 atoms, 108 k-points, 864-point k-mesh for the density of states): 14 s on 16 vCPUs (AMD EPYC).", "Together these used 34 vCPU-minutes."]}}